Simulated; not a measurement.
{"formula": "La2InSn9", "space_group": "P4/mmm", "property": "Mössbauer parameters", "of": {"nucleus": "119Sn"}, "method": {"name": "r²SCAN", "program": "dft", "known_error": "In our tests its isomer shifts missed 27 measured ones by 0.12 mm/s on average, and its splittings were typically a quarter off, and too large for tin(II)."}, "notes": ["The parameters are for atoms at rest. Velocities are for the γ ray of 23.87 keV. The splitting has the sign of eQVzz, for the excited level's tabulated quadrupole moment Q of −132 mb (Stone, IAEA, INDC(NDS)-0833, 2021). A site's number counts its element's sites in the structure's order.", "The isomer shift is against CaSnO₃ or SnO₂, from the density at the nucleus by a straight line that is fitted to the measured shifts of 27 sites. How well it ranks similar crystals hasn't been tested.", "Spin–orbit coupling is left out, which can move the gradients at and beside In and Sn. In our tests it moved some heavy elements' by next to nothing, and Bi's in Bi₂Se₃ by over half.", "The remaining notes are on the crystal's structure and ground state.", "r²SCAN puts grey tin, the reference for Sn, about 0.1 eV per atom too far below white tin, the metal (against the real difference in Mehl et al., arXiv:2010.07168). So a metal's formation energy can be about 0.1 eV too high for each Sn atom, as our fit to measured intermetallics also finds, with a wide scatter. That changes its energy above the hull only where elemental Sn is a competing phase."], "values": {"sites": {"Sn1": {"isomer_shift_mm_per_s": 2.95, "quadrupole_splitting_mm_per_s": 0.12, "Vzz_1e21_V_per_m2": -1.43, "asymmetry": 0, "Vzz_axis": "along c"}, "Sn2": {"isomer_shift_mm_per_s": 2.43, "quadrupole_splitting_mm_per_s": -1.52, "Vzz_1e21_V_per_m2": 18.4, "asymmetry": 0.03, "Vzz_axis": "at right angles to c"}, "Sn3": {"isomer_shift_mm_per_s": 2.5, "quadrupole_splitting_mm_per_s": -1.69, "Vzz_1e21_V_per_m2": 20.4, "asymmetry": 0, "Vzz_axis": "along c"}, "Sn4": {"isomer_shift_mm_per_s": 2.69, "quadrupole_splitting_mm_per_s": -0.74, "Vzz_1e21_V_per_m2": 8.88, "asymmetry": 0.02, "Vzz_axis": "at right angles to c"}}, "mean_isomer_shift_mm_per_s": 2.62}, "structure": {"cell": {"a": 4.763, "c": 14.566}, "sites": [["La", "2g", 0, 0, 0.3387], ["In", "1a", 0, 0, 0], ["Sn", "1c", 0.5, 0.5, 0], ["Sn", "2e", 0, 0.5, 0.5], ["Sn", "2h", 0.5, 0.5, 0.3302], ["Sn", "4i", 0, 0.5, 0.1622]], "relaxed_in": "r²SCAN", "starting_structure": "a calculated one from the Alexandria database"}, "ground_state": {"method": "r²SCAN", "program": "dft", "energy_above_hull_meV_per_atom": 92, "magnetic_order": "none"}, "notes_on_the_results": {"notes": ["At Sn1, a coarser mesh of k-points changes the quadrupole splitting by 0.03 mm/s.", "By Löwdin's projections, Sn2's valence shell holds 1.50 s and 2.50 p electrons, of which the p orbital along the axis of Vzz holds 0.72 electrons, and the two across it 0.89 each on average; Sn3's valence shell holds 1.53 s and 2.49 p electrons, of which the p orbital along the axis of Vzz holds 0.69 electrons, and the two across it 0.90 each on average; Sn4's valence shell holds 1.60 s and 2.39 p electrons, of which the p orbital along the axis of Vzz holds 0.73 electrons, and the two across it 0.83 each on average. These counts move charge from anions to cations, so they compare only between sites with like neighbours, and to about 0.03 electron. In our tests such counts followed large changes of a gradient, but not always those of about 10%. In a few test crystals an s electron was worth about +3.6 mm/s of shift, and a p electron −0.4."]}, "run_times": {"this_property": ["r²SCAN single point with electric field gradients (12 atoms, 588 k-points): 46 s on 16 vCPUs (Intel Xeon).", "r²SCAN single point with electric field gradients (12 atoms, 288 k-points): 23 s on 4 vCPUs (AMD EPYC).", "r²SCAN single point (12 atoms, 288 k-points): 57 s on 4 vCPUs (Intel Xeon).", "Together these used 18 vCPU-minutes."]}}